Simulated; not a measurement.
{"material": "amorphous SiO₂/largely crystalline HfO₂ with an oxide layer of 75% Ba and 25% La", "family": "dipole layers between amorphous silica and largely crystalline hafnia", "design": {"dopant": "Ba", "codopant": "La", "share": 25}, "added_cations_1e14_per_cm2": {"Ba": 5.44, "La": 1.81}, "method": "Learned potentials made this structure. NEP89 quenched the two films, and PET-MAD relaxed them, and then, with every mass set to 25 u, melted the middle of the stack at 5000 K, held it at 3200 K for 4.5 ps, cooled it to 1400 K in 9 ps and then to 100 K, and relaxed it. r²SCAN at 500 eV (PAW, Γ point, dipole correction) then relaxed it for up to 12 steps, towards 0.12 eV/Å. Atoms tagged 0 stayed where the potentials put them, and those tagged 2 moved as one body. The undoped stacks' and crystalline oxides' values were calculated beforehand in the DFT code, with the same PAW files. A threshold shift is the vacuum step of a blank, which is the same stack with a layer of HfO₂, less this stack's.", "check_against_measurements": "This method missed its check: for six elements, differences between mean shifts were 0.32 V off, where 0.25 was allowed and predicting no change gives 0.44. That supports a large change's direction, and not its size. The other quantities are unchecked. No measured shift was compared for Ba.", "limits": "There is no silicon channel, gate metal or fixed charge, and the layer was put at the interface by hand. The potentials have no explicit long-range electrostatics. PET-MAD's energies favour large dipoles more than r²SCAN's do, so it probably exaggerates differences between layers. The slab's free faces can set its gap. The melt's height is fixed by an assumed volume for each oxide, which the added thickness mostly repeats.", "note": "This is one small glass. Its step scatters from glass to glass by 0.6 to 1.2 V, depending on the layer, so only the mean of many is a prediction. A state's shares are as the DFT code divides it among the atoms, and another division would give other shares.", "zero_of_the_shifts": "The blank only adds HfO₂ to HfO₂, which should shift nothing, yet its vacuum step lies 0.26 ± 0.05 V from that of the stack with no layer, for an unknown cause. So the zero of these shifts is unsure by about that much, and those from the blank were mostly more negative than the measured ones.", "threshold_shift_of_all_cells_V": {"mean": -1.266, "standard_error": 0.076, "cells": 128, "mean_from_the_stack_with_no_layer": -1.001}, "r2SCAN": {"vacuum_step_hafnia_less_silica_eV": -0.258, "slab_gap_eV": 3.738, "highest_filled_state_shares": {"O": 0.93, "Si": 0.0, "Hf": 0.05, "Ba": 0.02, "La": 0.0}, "lowest_empty_state_shares": {"O": 0.39, "Si": 0.01, "Hf": 0.45, "Ba": 0.01, "La": 0.14}, "threshold_shift_V": -0.196, "largest_force_left_eV_per_angstrom": 0.213, "dopants": {"Ba": {"effective_coordination_number": 5.94, "oxygen_bond_angstrom": 2.759, "share_of_its_oxygens_on_Si": 0.74, "share_of_its_oxygens_on_Hf": 0.51}, "La": {"effective_coordination_number": 5.18, "oxygen_bond_angstrom": 2.403, "share_of_its_oxygens_on_Si": 0.83, "share_of_its_oxygens_on_Hf": 0.42}}, "Si_O_Si_bridges": 38, "oxygens_on_one_Si": 21, "O_O_bonds": 0}, "structure_from_the_learned_potentials": {"cell_angstrom": [10.5, 10.5, 30.0], "elements": "O O Si Si Si O O O Si O O Si O O Si O Si O Si Si O O O O O Si O Si O O O O Si O Si Si O O Si O O O O Si O O O O O O Si O O Si O O O O O O Si O Si O Si Si O O O Si Si O O O O O O O Hf O O Hf O Hf O Hf Hf O Hf O Hf Hf O O Hf O O O Hf O O O O O O Hf O O Hf O O Hf O O Hf O Hf O Hf O Hf Hf Hf O Hf O Hf O O O Hf O O O O O O O O O Hf O O Hf O O Ba Ba La O Ba O O O Ba O O O La Ba Ba", "tags": "11100011100110011011101000011110000000100010011110101111001111101011100022111121112122111221121122212221122111211111211112212211121212112211111211111111111111111", "positions_angstrom": [[5.445, 6.002, 10.421], [10.091, 10.137, 11.637], [9.995, 6.254, 10.198], [5.177, 0.056, 6.962], [10.236, 8.836, 7.348], [8.065, 0.122, 8.661], [2.767, 5.726, 13.413], [1.124, 1.876, 10.376], [5.018, 1.958, 10.984], [1.141, 4.42, 7.742], [4.697, 5.555, 5.782], [0.062, 4.043, 14.612], [8.527, 8.7, 13.411], [2.021, 5.082, 5.377], [1.091, 3.98, 6.175], [2.186, 9.053, 13.018], [5.288, 7.546, 10.901], [6.965, 6.523, 6.925], [9.547, 9.092, 10.46], [4.941, 4.704, 9.618], [0.974, 6.232, 9.468], [5.476, 10.496, 8.525], [8.581, 6.643, 9.374], [4.266, 1.364, 6.563], [8.49, 2.088, 6.932], [3.159, 6.142, 5.907], [2.283, 10.496, 5.592], [6.668, 10.081, 9.624], [10.251, 5.615, 14.49], [9.77, 4.923, 11.031], [4.584, 9.888, 12.428], [9.384, 10.019, 6.552], [2.674, 8.983, 6.105], [4.204, 9.258, 6.683], [2.622, 1.268, 6.575], [8.585, 3.684, 6.589], [8.774, 4.814, 7.769], [2.877, 6.382, 7.495], [2.34, 1.021, 9.762], [6.706, 0.15, 6.356], [2.934, 7.616, 5.224], [1.292, 8.655, 6.937], [9.794, 3.194, 13.457], [8.154, 0.487, 7.083], [1.854, 2.555, 5.997], [10.022, 7.636, 11.095], [3.264, 4.782, 9.502], [7.948, 9.392, 10.638], [5.577, 3.438, 10.398], [9.471, 7.399, 7.155], [2.88, 4.875, 14.763], [7.084, 4.106, 5.998], [7.03, 4.149, 14.44], [9.306, 10.096, 13.113], [6.246, 0.834, 10.741], [5.867, 8.594, 9.841], [10.009, 3.853, 5.742], [5.543, 4.683, 8.145], [2.553, 10.097, 10.547], [3.703, 7.807, 11.155], [3.21, 9.244, 11.788], [4.286, 4.08, 14.957], [5.827, 9.281, 16.541], [2.164, 1.002, 8.135], [5.81, 3.732, 15.38], [2.068, 5.464, 8.558], [7.924, 0.587, 12.965], [3.745, 1.815, 9.965], [1.694, 3.67, 14.585], [8.352, 6.4, 7.788], [6.032, 5.204, 6.672], [10.206, 9.215, 8.929], [9.404, 3.328, 23.132], [1.898, 10.189, 22.513], [9.765, 1.812, 21.238], [7.524, 0.478, 20.218], [10.412, 6.798, 18.762], [5.025, 6.843, 19.11], [3.341, 8.589, 22.962], [1.46, 1.524, 16.938], [7.736, 4.311, 21.174], [0.602, 8.583, 18.127], [9.983, 8.672, 24.776], [5.8, 3.639, 21.682], [1.929, 1.594, 24.438], [3.11, 1.552, 22.775], [6.468, 9.528, 13.012], [5.065, 5.626, 21.806], [6.065, 2.172, 17.714], [4.158, 3.371, 22.928], [8.716, 1.41, 22.927], [0.554, 0.122, 20.889], [7.634, 7.798, 19.86], [6.84, 4.745, 23.672], [5.892, 0.144, 21.744], [6.36, 0.122, 17.414], [9.795, 7.022, 22.891], [7.242, 7.736, 24.703], [5.966, 6.609, 23.751], [2.301, 9.924, 18.945], [9.909, 10.164, 22.637], [1.534, 3.544, 22.638], [2.01, 8.64, 24.592], [10.328, 5.308, 21.214], [6.822, 8.206, 17.222], [0.655, 6.915, 24.352], [1.752, 6.804, 22.653], [6.199, 3.123, 19.587], [7.578, 9.462, 18.78], [2.385, 5.045, 20.762], [1.921, 5.02, 24.661], [2.422, 1.407, 18.688], [1.53, 3.316, 18.778], [6.023, 9.501, 14.939], [10.339, 2.462, 17.778], [4.706, 1.639, 21.248], [8.749, 5.232, 22.893], [5.447, 9.351, 20.104], [0.81, 3.658, 20.684], [10.142, 0.293, 14.282], [1.156, 6.813, 20.535], [3.052, 5.165, 22.952], [0.541, 3.377, 24.332], [4.295, 9.062, 17.018], [8.411, 8.532, 23.298], [9.925, 1.412, 24.62], [3.806, 8.506, 18.966], [0.391, 8.73, 20.409], [7.001, 2.066, 22.152], [7.408, 10.326, 23.296], [5.925, 7.348, 20.79], [9.945, 5.203, 24.673], [1.209, 8.71, 16.266], [5.426, 8.38, 22.514], [7.434, 6.929, 22.278], [3.188, 8.089, 21.029], [3.971, 6.756, 24.013], [4.337, 0.013, 23.2], [8.202, 2.113, 17.91], [9.3, 9.391, 17.948], [8.123, 2.542, 20.054], [4.13, 2.028, 18.007], [2.023, 1.665, 20.868], [0.717, 10.262, 24.226], [2.505, 5.822, 15.986], [2.286, 7.252, 18.77], [2.42, 0.442, 14.882], [3.565, 4.959, 18.167], [8.329, 1.944, 14.853], [6.006, 4.165, 16.965], [9.206, 2.296, 10.742], [6.158, 7.664, 12.292], [0.187, 0.932, 19.07], [4.449, 2.216, 12.435], [8.134, 5.91, 18.132], [5.999, 2.101, 15.61], [9.646, 3.654, 19.298], [9.936, 3.447, 16.029], [1.305, 7.41, 14.454], [2.31, 3.692, 11.808], [8.115, 5.98, 12.925]]}, "structure_after_r2SCAN": {"cell_angstrom": [10.5, 10.5, 30.0], "elements": "O O Si Si Si O O O Si O O Si O O Si O Si O Si Si O O O O O Si O Si O O O O Si O Si Si O O Si O O O O Si O O O O O O Si O O Si O O O O O O Si O Si O Si Si O O O Si Si O O O O O O O Hf O O Hf O Hf O Hf Hf O Hf O Hf Hf O O Hf O O O Hf O O O O O O Hf O O Hf O O Hf O O Hf O Hf O Hf O Hf Hf Hf O Hf O Hf O O O Hf O O O O O O O O O Hf O O Hf O O Ba Ba La O Ba O O O Ba O O O La Ba Ba", "tags": "11100011100110011011101000011110000000100010011110101111001111101011100022111121112122111221121122212221122111211111211112212211121212112211111211111111111111111", "positions_angstrom": [[5.491, 6.165, 10.299], [10.346, 10.146, 11.574], [9.986, 6.279, 10.175], [5.177, 0.056, 6.962], [10.236, 8.836, 7.348], [8.065, 0.122, 8.661], [3.406, 5.737, 13.247], [1.215, 1.939, 10.372], [5.032, 2.105, 10.916], [1.141, 4.42, 7.742], [4.697, 5.555, 5.782], [0.693, 4.241, 14.688], [8.853, 8.818, 13.403], [2.021, 5.082, 5.377], [1.091, 3.98, 6.175], [2.662, 9.477, 13.154], [5.484, 7.635, 10.959], [6.965, 6.523, 6.925], [9.612, 9.15, 10.478], [4.95, 4.825, 9.628], [0.964, 6.258, 9.439], [5.476, 10.496, 8.525], [8.566, 6.643, 9.37], [4.266, 1.364, 6.563], [8.49, 2.088, 6.932], [3.159, 6.142, 5.907], [2.283, 10.496, 5.592], [6.695, 10.208, 9.631], [10.944, 5.822, 14.548], [9.817, 4.961, 11.041], [5.03, 10.044, 12.326], [9.384, 10.019, 6.552], [2.674, 8.983, 6.105], [4.204, 9.258, 6.683], [2.622, 1.268, 6.575], [8.585, 3.684, 6.589], [8.774, 4.814, 7.769], [2.877, 6.382, 7.495], [2.452, 1.134, 9.747], [6.706, 0.15, 6.356], [2.934, 7.616, 5.224], [1.292, 8.655, 6.937], [10.436, 3.406, 13.512], [8.154, 0.487, 7.083], [1.854, 2.555, 5.997], [10.007, 7.658, 11.069], [3.269, 4.854, 9.518], [8.047, 9.619, 10.763], [5.568, 3.632, 10.522], [9.471, 7.399, 7.155], [3.561, 4.952, 14.622], [7.084, 4.106, 5.998], [7.588, 4.134, 14.31], [9.654, 10.199, 13.09], [6.344, 1.086, 10.61], [6.055, 8.686, 9.882], [10.009, 3.853, 5.742], [5.543, 4.683, 8.145], [2.837, 10.262, 10.567], [3.924, 7.982, 11.286], [3.553, 9.489, 11.82], [4.881, 4.007, 14.849], [6.4, 9.405, 16.483], [2.164, 1.002, 8.135], [6.407, 3.723, 15.298], [2.068, 5.464, 8.558], [8.298, 0.725, 12.934], [3.84, 1.995, 9.801], [2.305, 3.815, 14.607], [8.352, 6.4, 7.788], [6.032, 5.204, 6.672], [10.206, 9.215, 8.929], [10.242, 3.346, 23.076], [2.736, 10.207, 22.457], [10.59, 1.814, 21.17], [8.307, 0.468, 20.103], [11.127, 6.788, 18.791], [5.728, 6.87, 19.058], [4.178, 8.607, 22.905], [2.237, 1.532, 16.808], [8.547, 4.31, 21.1], [1.272, 8.623, 18.197], [10.82, 8.691, 24.72], [6.63, 3.652, 21.624], [2.767, 1.612, 24.382], [3.948, 1.57, 22.719], [6.885, 9.582, 12.929], [5.876, 5.632, 21.758], [6.804, 2.234, 17.669], [4.996, 3.389, 22.871], [9.553, 1.428, 22.871], [1.405, 0.127, 20.81], [8.342, 7.748, 19.709], [7.677, 4.763, 23.616], [6.725, 0.153, 21.684], [7.066, 0.207, 17.313], [10.633, 7.041, 22.834], [8.079, 7.754, 24.647], [6.804, 6.627, 23.695], [3.01, 9.967, 19.145], [10.747, 10.182, 22.58], [2.371, 3.563, 22.582], [2.848, 8.658, 24.535], [11.109, 5.258, 21.203], [7.403, 8.282, 17.057], [1.493, 6.933, 24.295], [2.59, 6.822, 22.597], [6.996, 3.148, 19.525], [8.224, 9.435, 18.669], [3.152, 5.054, 20.666], [2.759, 5.038, 24.605], [3.182, 1.391, 18.554], [2.3, 3.268, 18.692], [6.374, 9.64, 14.864], [11.111, 2.439, 17.696], [5.537, 1.65, 21.201], [9.586, 5.25, 22.836], [6.243, 9.368, 20.033], [1.624, 3.626, 20.63], [10.505, 0.382, 14.235], [1.864, 6.783, 20.525], [3.89, 5.183, 22.896], [1.378, 3.395, 24.276], [4.901, 9.267, 17.075], [9.249, 8.55, 23.242], [10.762, 1.43, 24.564], [4.511, 8.525, 18.98], [1.139, 8.711, 20.445], [7.851, 2.062, 22.039], [8.246, 10.344, 23.24], [6.68, 7.35, 20.727], [10.783, 5.221, 24.616], [1.913, 8.693, 16.379], [6.263, 8.398, 22.458], [8.265, 6.96, 22.203], [4.06, 8.104, 21.005], [4.808, 6.774, 23.957], [5.174, 0.031, 23.143], [8.949, 2.159, 17.794], [9.949, 9.302, 17.879], [8.924, 2.523, 19.989], [4.881, 2.086, 17.952], [2.83, 1.711, 20.785], [1.554, 10.28, 24.17], [3.359, 5.96, 15.846], [2.992, 7.289, 18.775], [3.784, 1.028, 14.635], [4.258, 5.018, 18.088], [8.998, 2.05, 14.865], [6.675, 4.19, 16.855], [9.23, 2.292, 10.729], [6.457, 7.692, 12.284], [0.917, 0.861, 18.955], [4.348, 2.182, 12.355], [8.953, 5.832, 18.118], [6.583, 2.101, 15.528], [10.452, 3.612, 19.245], [10.591, 3.618, 16.082], [2.117, 7.619, 14.532], [2.15, 3.89, 11.811], [8.617, 6.171, 13.157]]}, "run_times": ["melt and quench of 2 cells with the learned potential PET-MAD, 64 runs (161 atoms): 2,527 to 5,559 s each on 4 vCPUs (AMD EPYC, Intel Xeon).", "r²SCAN relaxation, 128 runs (161 atoms): 138 to 1,475 s each on 16 vCPUs (AMD EPYC, Intel Xeon).", "HSE06 single point, 4 runs (161 atoms): 414 to 770 s each on 16 vCPUs (AMD EPYC, Intel Xeon)."]}